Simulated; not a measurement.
{"formula": "LaY4", "space_group": "I4/m", "property": "altermagnetism and spin splitting", "method": {"name": "r²SCAN", "program": "dft", "known_error": "Its classing of a given order agreed with a second analysis for all 137 antiferromagnets in our tests, so it is as sure as the calculated order and structure."}, "caution": "The crystal's structure or ground state is in some doubt; see the notes after the results.", "values": {"is_altermagnet": false, "largest_spin_moment_within_a_sphere_μB": 0.19}, "structure": {"cell": {"a": 8.145, "c": 5.184}, "sites": [["La", "2a", 0, 0, 0], ["Y", "8h", 0.2007, 0.4008, 0]], "relaxed_in": "r²SCAN", "starting_structure": "a calculated one from the Alexandria database"}, "ground_state": {"method": "r²SCAN", "program": "dft", "energy_above_hull_meV_per_atom": 75, "magnetic_order": "antiferromagnetic"}, "notes_on_the_results": {"notes": ["In the calculated order, spins are opposed in all of the Y–Y pairs at 3.66 Å and in all at 5.14 Å. The real crystal's pattern can be another.", "It isn't an altermagnet, since an inversion takes one spin's atoms to the other's, which makes the two spins' bands the same at every k-point. None of the orders that were searched is one.", "The remaining notes are on the crystal's structure and ground state.", "Another structure of this formula, one from Alexandria in space group R-3m, lies 29 meV per atom below the crystal.", "DFT often gives a metal weak moments that the real one lacks, so this one's may not be real.", "In its magnetic order, a distortion strains the crystal by up to 0.6%, which is averaged out in the structure that is given."]}}